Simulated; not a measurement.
{"formula": "Tl3Cr2O8", "space_group": "R-3m", "property": "relaxed structure and formation energy", "method": {"name": "r²SCAN+rVV10", "program": "our DFT code", "known_error": "On layered crystals in our tests, it missed measured formation enthalpies by 0.08 eV per atom and volumes by 1.9% on average. Its competing phases and elements may have used any of our builds. Put on one zero, their energies agreed within 0.13 meV per atom in nine of ten, but about one magnetic run in fifty ended in another state."}, "notes": ["A learned potential took the relaxation's first steps, and DFT finished it. No distortion of lower symmetry was looked for, except any that an order of spins or orbitals brings, so the crystal may be unstable against one.", "The values with spin–orbit coupling rest on a further run, with no atom moved and the spins started along c. All the others leave it out. In our tests on six compounds, our DFT code and VASP differed by 0.01 eV per atom on average in the coupling's effect on the formation energy.", "The hull is built from a list of measured and predicted phases of these elements, in the same method. Most of those were relaxed by a learned potential and then loosely by DFT, which in a few left the potential's cell as it was.", "In our tests the cohesive energies of 22 transition metals missed by 0.4 eV per atom on average, and a compound carries its elements' errors in proportion.", "Without spin–orbit coupling, which lowers free atoms of Tl, Pb, Bi and Po, the cohesive energy is too high.", "A label such as Tl1 counts that element's sites, in the structure's order.", "The formation energy is relative to hcp Tl, antiferromagnetic bcc Cr and O₂ molecules.", "Our list of phases has no other structure of this formula, so none was compared.", "Its gap is called direct or indirect in the zone of the magnetic cell, which is twice as large as the crystal's primitive cell and folds its bands.", "r²SCAN+rVV10 can choose the wrong magnetic order, or give one to a crystal that really has none."], "caution": "Some of these results are doubtful; see the notes after them.", "values": {"formation_energy_eV_per_atom": -1.523, "energy_above_hull_meV_per_atom": 28, "cohesive_energy_eV_per_atom": 4.4, "band_gap_eV": 0.18, "gap_is_direct": false, "least_direct_gap_eV": 0.31, "density_g_per_cm3": 7.07, "volume_Å3_per_atom": 15.26, "magnetic_order": "antiferromagnetic", "kind_of_order_is_decided_in_this_method": true, "net_moment_μB_per_formula_unit": 0.0, "formation_energy_with_spin_orbit_eV_per_atom": -1.481, "band_gap_with_spin_orbit_eV": 0.18, "dimensions_of_bonding": 3, "is_polar": false, "nearest_neighbours_Å": {"Cr–O": 1.61, "Tl–O": 2.51}, "neighbours": {"Tl1": "6 O at 2.51 Å", "Tl2": "10 O (1 at 2.54, 3 at 2.92 and 6 at 3.04 Å)", "Cr": "4 O (1 at 1.61 and 3 at 1.66 Å) [CrO₄ tetrahedron]", "O1": "1 Cr at 1.61 Å and 1 Tl at 2.54 Å (Cr–O–Tl 180°)", "O2": "1 Cr at 1.66 Å and 4 Tl (1 at 2.51, 1 at 2.92 and 2 at 3.04 Å)"}, "shortest_distances_of_other_pairs_Å": {"Tl–Cr": 3.54, "Tl–Tl": 3.54}, "lowest_mixture_of_other_formulas": [{"formula": "Tl2CrO4", "space_group": "C2/m", "share_of_atoms": 0.538, "formation_energy_eV_per_atom": -1.561, "structure_is_from": "the Materials Project"}, {"formula": "TlCrO4", "space_group": "Pnma", "share_of_atoms": 0.462, "formation_energy_eV_per_atom": -1.54, "structure_is_from": "the Materials Project"}], "energy_above_that_mixture_meV_per_atom": 28}, "structure": {"cell": {"a": 5.704, "c": 21.128}, "sites": [["Tl", "3a", 0, 0, 0], ["Tl", "6c", 0, 0, 0.1977], ["Cr", "6c", 0, 0, 0.3943], ["O", "6c", 0, 0, 0.3181], ["O", "18h", 0.159, 0.841, 0.5803]], "relaxed_in": "r²SCAN+rVV10", "before_relaxation": {"source": "a calculated one from the Alexandria database", "space_group": "R-3m", "cell": {"a": 5.931, "c": 21.533}, "sites": [["Tl", "3a", 0, 0, 0], ["Tl", "6c", 0, 0, 0.1992], ["Cr", "6c", 0, 0, 0.3941], ["O", "6c", 0, 0, 0.3182], ["O", "18h", 0.1556, 0.8444, 0.5809]]}}, "notes_on_the_results": {"notes": ["Through its 6 O, Tl1 shares faces with 2 Tl, edges with 6 Tl, and corners with 6 Cr. Through its 10 O, Tl2 shares faces with 4 Tl, edges with 3 Tl and 3 Cr, and corners with 6 Tl and 4 Cr. Through its 4 O, Cr shares edges with 3 Tl, and corners with 7 Tl.", "Spin–orbit coupling changes the gap by at most a third, and on average narrows the direct gaps by under a third of the least one, so the bands are taken not to be inverted by it.", "In r²SCAN+rVV10, a gap as narrow as this crystal's is often half the real one, or less."]}, "run_times": {"relaxation_and_ground_state": ["The learned potential PET-OMat, first guess at the structure, which DFT may not use (13 atoms): 11 s on 4 vCPUs (Intel Xeon).", "Our DFT code, r²SCAN+rVV10 single point, 2 runs (13 atoms): 12 s (196 k-points, light settings) and 17 s (50 k-points, spin-polarised) on 4 vCPUs (Intel Xeon).", "Our DFT code, r²SCAN+rVV10 single point, 17 runs (spin-polarised, light settings): from 6 s (13 atoms, 196 k-points) to 27 s (26 atoms, 100 k-points) on 16 vCPUs (Intel Xeon), summing to 4.1 min.", "Our DFT code, r²SCAN+rVV10 relaxation, 3 runs (spin-polarised): from 21 s (13 atoms, 196 k-points, 9 steps) to 96 s (26 atoms, 250 k-points, 5 steps) on 16 vCPUs (Intel Xeon), summing to 2.3 min.", "Our DFT code, r²SCAN+rVV10 single point with band energies, 3 runs (26 atoms, spin-polarised): from 26 s (36 k-points, bands at 15 k-points) to 72 s (250 k-points, bands at 126 k-points) on 16 vCPUs (Intel Xeon), summing to 2.6 min.", "Our DFT code, r²SCAN+rVV10+SOC single point with band energies, 2 runs (26 atoms, 36 k-points): 54 s (with a search for the band edges over many further k-points) and 72 s (bands at 15 k-points) on 16 vCPUs (Intel Xeon).", "Together these used 3.0 vCPU-hours."]}}